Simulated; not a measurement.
{"molecule": "RuF2(CO)4", "what": "The cross section and rate for the ionisation of tetracarbonyldifluororuthenium by electrons, with its polarisability, in the gas", "formula": "C4F2O4Ru", "ligands": {"CO": "carbonyl"}, "about": "Each species is calculated as one molecule in vacuum, in its lowest form found. Molecules are chosen to fill series, and some have never been made.", "series": ["The ions of Ru(CO)4X2, in the gas", "The ions of RuFₙ(CO)4, in the gas", "The ions of RuF2(CO)ₙ, in the gas"], "method": {"structure": "The lowest form found of the neutral, a singlet, from starts that the learned potential OrbMol-v2 proposed. It was relaxed in ωB97X-D3(BJ), in PySCF.", "cross_section": "The binary-encounter-Bethe (BEB) model of Kim and Rudd (Phys. Rev. A 50, 3954), a formula with no fitted constant, on the binding and kinetic energies of Hartree–Fock orbitals from PySCF 2.15.1. Those are in def2-TZVP. The level with the largest share (99%) of the orbital that ωB97X-D3(BJ)'s ion lacks is moved to ωB97M-V's vertical ionisation energy, as is any that lies above that, and the others keep Hartree–Fock's energies, which are often too deep. The rates depend strongly on those levels, so they're rougher than the peak. It's the total over all the ions that a collision gives, but leaves out excitation followed by autoionisation. Orbitals of like energies are listed together. Atoms beyond Ne have that basis uncontracted, and SBKJC core potentials, after Huo and Kim (Chem. Phys. Lett. 319, 576). Ionisation from those cores is left out.", "on_G₀W₀'s_levels": "The same sum, on ωB97X-D3(BJ)'s orbitals in that basis, with their binding energies from PySCF's G₀W₀ (density-fitted, by analytic continuation), and with no level moved. Each estimates a band of the photoelectron spectrum, without spin–orbit coupling, though beyond about 20 eV a real band often breaks up into satellites. Levels that DFT puts deeper than 40 eV only keep DFT's energies, and are marked so. A level's make-up is Löwdin's, in the free atoms' orbitals.", "dipole_and_polarisability": "ωB97M-V without its VV10 term, in PySCF, with all electrons in x2c-TZVPPall and diffuse functions. The polarisability is the electronic part alone, from the dipole in small static fields."}, "checks_against_measurements": ["On 1 measured peak cross section of a transition metal's compound, BEB on Hartree–Fock's levels is off by 0.30 Å² (2.0%), but that is too few to judge. BEB on G₀W₀'s levels is off by 9.7%.", "The rates, and the cross sections away from the peak, aren't checked.", "On 23 measured first photoelectron bands of transition metals' compounds (mostly closed shells), G₀W₀ is off by a mean of 0.25 eV (2.6%) and at most 0.7 eV, which passes the limit of 5% that was set beforehand. Their deeper levels aren't checked.", "On 16 measured polarisabilities (of hydrides, halides, three metallocenes and OsO4), ωB97M-V is off by a mean of 0.31 Å³ (3.6%), which passes the limit of 6% that was set beforehand, as do its trends. It had no case like this one, so this counts as unchecked."], "vertical_ionisation_energy_eV": {"ωB97M-V": 9.83, "PBE0-D3(BJ)": 9.79, "r²SCAN-D4": 9.65, "B2GP-PLYP-D3(BJ)": 9.98}, "Hartree–Fock_orbitals_[binding_eV,kinetic_eV,electrons]": [[12.1, 78.1, 2, "moved to the ionisation energy"], [12.6, 75.8, 4], [14.0, 84.9, 2], [14.6, 77.1, 2], [15.0, 74.4, 4], [15.3, 72.6, 2], [15.9, 71.2, 2], [18.0, 52.6, 2], [18.8, 54.5, 10], [19.3, 51.5, 8], [19.6, 51.9, 2], [20.3, 49.8, 2], [23.3, 70.9, 6], [23.7, 64.5, 2], [39.0, 105.2, 4], [42.8, 78.5, 8], [62.6, 59.8, 6], [90.1, 37.3, 2], [311.1, 436.1, 8], [563.7, 794.4, 8], [712.0, 1013.4, 4]], "BEB_cross_section_Å²": {"10 eV": 0.0117, "12 eV": 0.164, "15 eV": 0.638, "20 eV": 2.44, "30 eV": 7.39, "50 eV": 12.7, "70 eV": 14.9, "100 eV": 15.8, "200 eV": 14.1, "500 eV": 9.14, "1000 eV": 5.77}, "its_peak": {"eV": 106, "Å²": 15.8}, "BEB_rate_coefficient_for_Maxwellian_electrons_m³_per_s": {"kT = 2 eV": {"value": 1.2e-16, "with_the_methods'_highest_and_lowest_ionisation_energies": [1.1e-16, 1.3e-16]}, "kT = 3 eV": {"value": 1.2e-15, "with_the_methods'_highest_and_lowest_ionisation_energies": [1.1e-15, 1.2e-15]}, "kT = 5 eV": {"value": 1e-14, "with_the_methods'_highest_and_lowest_ionisation_energies": [1e-14, 1e-14]}, "kT = 10 eV": {"value": 7.1e-14, "with_the_methods'_highest_and_lowest_ionisation_energies": [7.1e-14, 7.2e-14]}}, "on_G₀W₀'s_levels": {"G₀W₀_levels_[binding_eV,kinetic_eV,electrons,make-up]": [[10.0, 80.2, 2, "46% F 2p, 42% Ru 4d"], [10.6, 80.2, 4, "53% F 2p, 38% Ru 4d"], [11.8, 86.9, 2, "98% F 2p"], [12.6, 77.9, 2, "79% F 2p"], [12.8, 68.9, 4, "42% F 2p, 40% Ru 4d"], [12.9, 77.0, 2, "77% F 2p"], [13.4, 69.6, 2, "58% F 2p, 32% Ru 4d"], [15.9, 53.2, 2, "36% C 2s, 27% C 2p"], [17.1, 56.1, 10, "57% O 2p, 26% C 2p"], [17.6, 53.0, 10, "56% O 2p, 31% C 2p"], [17.9, 56.0, 2, "35% O 2p, 20% C 2p"], [20.2, 69.8, 6, "49% O 2p, 21% C 2s"], [20.7, 62.2, 2, "35% O 2p, 27% C 2s"], [33.0, 106.4, 4, "94% F 2s"], [36.4, 79.7, 8, "57% O 2s"], [55.5, 60.2, 6, "97% Ru 4p", "DFT's"], [79.0, 37.6, 2, "94% Ru 4s", "DFT's"], [284.4, 435.3, 8, "99% C 1s", "DFT's"], [526.7, 793.7, 8, "100% O 1s", "DFT's"], [671.0, 1012.9, 4, "100% F 1s", "DFT's"]], "BEB_cross_section_Å²": {"10 eV": 0.00184, "12 eV": 0.332, "15 eV": 1.52, "20 eV": 4.44, "30 eV": 10.4, "50 eV": 16.3, "70 eV": 18.5, "100 eV": 19.3, "200 eV": 16.9, "500 eV": 10.7, "1000 eV": 6.72}, "its_peak": {"eV": 98, "Å²": 19.3}, "BEB_rate_coefficient_for_Maxwellian_electrons_m³_per_s": {"kT = 2 eV": 2.3e-16, "kT = 3 eV": 2.2e-15, "kT = 5 eV": 1.7e-14, "kT = 10 eV": 1e-13}, "agreement": "Its first level, at 9.97 eV, is 1% above ωB97M-V's vertical ionisation energy without its spin–orbit shift. Its peak is 22% above that on Hartree–Fock's levels, and its rate at kT = 3 eV is 86% above theirs."}, "in_ωB97M-V": {"dipole_moment_D": 5.31, "mean_polarisability_Å³": 13.7}, "atoms_in_ωB97X-D3(BJ)_Å": "Ru 0.000 0.000 0.000; F 0.049 1.166 -1.599; F -1.590 -0.877 -0.789; C -1.279 1.322 0.760; O -2.032 2.068 1.128; C 1.076 -1.285 -1.076; O 1.640 -1.995 -1.735; C 1.539 0.921 0.665; O 2.448 1.481 1.038; C -0.143 -1.181 1.497; O -0.248 -1.891 2.373", "run_times": ["ωB97X-D3(BJ) relaxations of a neutral species, with its vibrations, and its single points in four functionals and with spin–orbit coupling, and its ions at that structure, its Hartree–Fock orbitals and its dipole in small fields, in PySCF (11 atoms): 2,691 s on 8 vCPUs (AMD EPYC).", "ωB97X-D3(BJ) single points of a neutral and its cation, with the neutral's Hartree–Fock orbitals and G0W0 levels, in PySCF (11 atoms): 303 s on 8 vCPUs (AMD EPYC)."]}